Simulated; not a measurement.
{"formula": "PdZn11In", "space_group": "C2/m", "property": "electric field gradients and quadrupole couplings", "method": {"name": "r²SCAN", "program": "our DFT code", "known_error": "In our tests on 74 crystals, 83 quadrupole couplings of various elements lay typically 10% from the measured ones, and within 25% four times in five, though small ones can be far off."}, "notes": ["The gradients are for atoms at rest. Vzz is the tensor's principal value of largest size. A coupling is the size of eQVzz/h, for the isotope's tabulated quadrupole moment Q (Stone, IAEA, INDC(NDS)-0833, 2021). A site's number counts its element's sites in the structure's order.", "Spin–orbit coupling is left out, which can move the gradients at and beside In. In our tests it moved some heavy elements' by next to nothing, and Bi's in Bi₂Se₃ by over half.", "The gradient at Pd is what is left of large parts that cancel. In our repeats of gradients over 0.3 × 10²¹ V/m² that passed our other checks, our DFT code's and VASP's sizes differed by over a quarter at 3 of 36 sites of Pd and 12 of 55 of Pt.", "At Pd, Zn1, Zn2, Zn3 and Zn4, a coarser mesh of k-points may change the gradient by up to a quarter, or by 0.04 × 10²¹ V/m² where it is small."], "caution": "Some of these results are doubtful; see the notes after them.", "structure": {"cell": {"a": 5.203, "b": 13.083, "c": 6.369, "beta": 111.66}, "sites": [["Pd", "2a", 0, 0, 0], ["Zn", "2b", 0, 0.5, 0], ["Zn", "4f", 0.25, 0.25, 0.5], ["Zn", "8j", 0.11, 0.3857, 0.7208], ["Zn", "8j", 0.1626, 0.174, 0.8554], ["In", "2c", 0, 0, 0.5]], "relaxed_in": "r²SCAN", "starting_structure": "a calculated one from the Alexandria database"}, "values": {"sites": {"Pd": {"Vzz_1e21_V_per_m2": 4.43, "asymmetry": 0.45, "isotope": "105Pd", "quadrupole_coupling_size_MHz": 70.6, "highest_NQR_line_MHz": 20.4}, "Zn1": {"Vzz_1e21_V_per_m2": -6.26, "asymmetry": 0.69, "isotope": "67Zn", "quadrupole_coupling_size_MHz": 18.5, "highest_NQR_line_MHz": 5.14}, "Zn2": {"Vzz_1e21_V_per_m2": 1.35, "asymmetry": 0.94, "isotope": "67Zn", "quadrupole_coupling_size_MHz": 3.99, "highest_NQR_line_MHz": 1.07}, "Zn3": {"Vzz_1e21_V_per_m2": -4.67, "asymmetry": 0.46, "isotope": "67Zn", "quadrupole_coupling_size_MHz": 13.8, "highest_NQR_line_MHz": 3.98}, "Zn4": {"Vzz_1e21_V_per_m2": -2.88, "asymmetry": 0.69, "isotope": "67Zn", "quadrupole_coupling_size_MHz": 8.49, "highest_NQR_line_MHz": 2.36}, "In": {"Vzz_1e21_V_per_m2": -6.17, "asymmetry": 0.58, "Vzz_axis": "towards a neighbouring Pd", "isotope": "115In", "quadrupole_coupling_size_MHz": 115, "highest_NQR_line_MHz": 18.7}}}, "ground_state": {"method": "r²SCAN", "program": "our DFT code", "energy_above_hull_meV_per_atom": 78, "magnetic_order": "none"}, "notes_on_the_results": {"notes": ["By Löwdin's projections, In's p orbital along the axis of Vzz holds 0.99 electrons, and the two across it 0.97 each on average. These counts move charge from anions to cations, so they compare only between sites with like neighbours, and to about 0.03 electron. In our tests an imbalance of under 0.2 electron followed the gradient poorly.", "Where the asymmetry is near 1, Vzz's sign and axis say little."]}, "run_times": {"this_property": ["Our DFT code, r²SCAN single point with electric field gradients, 2 runs (13 atoms): 15 s (450 k-points) and 27 s (960 k-points) on 16 vCPUs (AMD EPYC).", "Our DFT code, r²SCAN single point (13 atoms, 480 k-points): 56 s on 16 vCPUs (Intel Xeon).", "Together these used 26 vCPU-minutes."]}}